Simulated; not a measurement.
{"formula": "K5CaTaP4", "space_group": "Cc", "property": "electric field gradients and quadrupole couplings", "method": {"name": "r²SCAN+rVV10", "program": "dft", "known_error": "In our tests on 74 crystals, 83 quadrupole couplings of various elements lay typically 10% from the measured ones, and within 25% four times in five, though small ones can be far off."}, "notes": ["The gradients are for atoms at rest. Vzz is the tensor's principal value of largest size. A coupling is the size of eQVzz/h, for the isotope's tabulated quadrupole moment Q (Stone, IAEA, INDC(NDS)-0833, 2021). A site's number counts its element's sites in the structure's order.", "Spin–orbit coupling is left out, which can move the gradients at and beside Ta. In our tests it moved some heavy elements' by next to nothing, and Bi's in Bi₂Se₃ by over half.", "The remaining notes are on the crystal's structure and ground state.", "The gap in r²SCAN+rVV10 is typically 20 to 30% too narrow, by our tests."], "caution": "Some of these results are doubtful; see the notes after them.", "structure": {"cell": {"a": 10.007, "b": 17.415, "c": 7.503, "beta": 94.18}, "sites": [["K", "4a", 0, 0.0284, 0], ["K", "4a", 0.0062, 0.3612, 0.3111], ["K", "4a", 0.231, 0.4287, 0.7615], ["K", "4a", 0.2924, 0.068, 0.3425], ["K", "4a", 0.2972, 0.2643, 0.4978], ["Ca", "4a", 0.1997, 0.2353, 0.0059], ["Ta", "4a", 0.0035, 0.1717, 0.6047], ["P", "4a", -0.0017, 0.3004, 0.7164], ["P", "4a", 0.0241, 0.1738, 0.2885], ["P", "4a", 0.1965, 0.109, 0.745], ["P", "4a", 0.2971, 0.3897, 0.1695]], "relaxed_in": "r²SCAN+rVV10", "starting_structure": "a guess, made by putting other elements into another crystal's structure, and relaxing or resizing it with learned potentials"}, "values": {"sites": {"K1": {"Vzz_1e21_V_per_m2": -2.92, "asymmetry": 0.18, "Vzz_axis": "at 34° to its shortest bond (to P)", "isotope": "39K", "quadrupole_coupling_size_MHz": 4.26, "highest_NQR_line_MHz": 2.14}, "K2": {"Vzz_1e21_V_per_m2": -2.64, "asymmetry": 0.74, "Vzz_axis": "towards a neighbouring P", "isotope": "39K", "quadrupole_coupling_size_MHz": 3.85, "highest_NQR_line_MHz": 2.09}, "K3": {"Vzz_1e21_V_per_m2": 2.09, "asymmetry": 0.92, "Vzz_axis": "at 69° to its shortest bond (to P)", "isotope": "39K", "quadrupole_coupling_size_MHz": 3.04, "highest_NQR_line_MHz": 1.72}, "K4": {"Vzz_1e21_V_per_m2": 1.65, "asymmetry": 0.76, "Vzz_axis": "at 37° to its shortest bond (to P)", "isotope": "39K", "quadrupole_coupling_size_MHz": 2.4, "highest_NQR_line_MHz": 1.31}, "K5": {"Vzz_1e21_V_per_m2": 2.47, "asymmetry": 0.78, "Vzz_axis": "at 84° to its shortest bond (to P)", "isotope": "39K", "quadrupole_coupling_size_MHz": 3.6, "highest_NQR_line_MHz": 1.97}, "Ca": {"Vzz_1e21_V_per_m2": -2.77, "asymmetry": 0.5, "isotope": "43Ca", "quadrupole_coupling_size_MHz": 2.73, "highest_NQR_line_MHz": 0.57}, "Ta": {"Vzz_1e21_V_per_m2": 4.07, "asymmetry": 0.87, "isotope": "181Ta", "quadrupole_coupling_size_MHz": 312, "highest_NQR_line_MHz": 61.5}, "P1": {"Vzz_1e21_V_per_m2": -2.9, "asymmetry": 0.77}, "P2": {"Vzz_1e21_V_per_m2": -3.33, "asymmetry": 0.32}, "P3": {"Vzz_1e21_V_per_m2": -2.33, "asymmetry": 0.27}, "P4": {"Vzz_1e21_V_per_m2": -2.37, "asymmetry": 0.55}}}, "ground_state": {"method": "r²SCAN+rVV10", "program": "dft", "energy_above_hull_meV_per_atom": 0, "magnetic_order": "none"}, "notes_on_the_results": {"notes": ["Where the asymmetry is near 1, Vzz's sign and axis say little."]}, "run_times": {"this_property": ["r²SCAN+rVV10 single point with electric field gradients (22 atoms, 72 k-points): 24 s on 16 vCPUs (AMD EPYC)."]}}